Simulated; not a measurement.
{"formula": "MgAl2Se4", "space_group": "R-3m", "property": "point defect", "of": {"defect": "Mg on Al's site"}, "method": {"name": "DD-RSH-CAM supercell at one k-point, with the atoms held where r²SCAN+rVV10 left them after a search in PBEsol, and corrected for its size", "program": "VASP 6.6.1, with our DFT code for the band gap and the permittivities, and pydefect 0.10.1 for the correction", "known_error": "This sort of defect wasn't checked systematically, but donors' levels deeper than 0.1 eV were 0.4 eV from measured ones on average, and anion vacancies' 0.2 eV."}, "notes": ["Charges from +1 to −1 were calculated, in a supercell of 49 atoms whose images lie 10.3 Å apart. There, at one mean-value k-point, away from Γ, VASP relaxed nine defect structures with PBEsol, and then, with r²SCAN+rVV10, the best at each charge that the defect held. A relaxation stops, often at its first step in the second functional, once it is predicted to gain under 4 meV more in the first or 8 meV in the second, and that gain is counted. One that runs out of steps may have up to 50 meV left. The size correction (after Kumagai and Oba) uses a static permittivity of 6.4 to 9.0 by axis.", "Only the nearest neighbours are listed, so longer bonds may be left out.", "The remaining notes are on the crystal's structure and ground state.", "The gap in r²SCAN+rVV10 is typically 20 to 30% too narrow, by our tests."], "caution": "The crystal's structure or ground state is in some doubt; see the notes after the results.", "structure": {"cell": {"a": 3.875, "c": 38.693}, "sites": [["Mg", "3a", 0, 0, 0], ["Al", "6c", 0, 0, 0.2372], ["Se", "6c", 0, 0, 0.1234], ["Se", "6c", 0, 0, 0.2962]], "relaxed_in": "r²SCAN+rVV10", "starting_structure": "a calculated one from the Materials Project"}, "values": {"host_band_gap_eV": 2.69, "stable_charges": [0, -1], "further_charges_may_be_stable": true, "transition_levels": [{"charges": "0/-1", "above_valence_band_eV": 0.63, "below_conduction_band_eV": 2.06}]}, "ground_state": {"method": "r²SCAN+rVV10", "program": "our DFT code", "energy_above_hull_meV_per_atom": 23, "magnetic_order": "none"}, "notes_on_the_results": {"notes": ["VASP then ran DD-RSH-CAM on three of the defect's structures and on the perfect cell, with the atoms held. Those are the states that were stable in r²SCAN or might become so, and the hybrid hasn't tested any other charge. The valence-band top is the perfect cell's highest level, moved by r²SCAN's step from its k-point to the true top, and the gap of 2.7 eV is DD-RSH-CAM's by our DFT code. DD-RSH-CAM's share of exact exchange falls from 100% at short range to 19% at long range, which is the inverse of the crystal's electronic permittivity, and is half way between at 0.4 Å.", "As the Fermi level rises through the gap, the defect's charge goes from 0 to −1. (0/−1) lies 0.63 eV above the valence-band top and 2.06 eV below the conduction-band bottom. No positive state was found to be stable in the gap (but no starting structure put a second hole into the first one's distortion).", "Counting from the valence-band top, the study from r²SCAN+rVV10's energies, in HSE06's gap of 2.1 eV, has (0/−1) at 0.59 eV. That puts (0/−1) 1.49 eV below HSE06's conduction-band bottom. That study's energy at a charge of 0 isn't plain r²SCAN's, whose self-interaction tends to spread a carrier. The trapped hole's energy is taken from its orbital, as calculated in the same structure without that carrier.", "At a charge of −1, it has 4 Se at 2.43 to 2.61 Å, where Al had 4 Se at 2.29 to 2.47 Å. At a charge of 0, with one unpaired electron and 38% of the atoms' spin on one Se, it has 4 Se at 2.48 to 2.59 Å, where Al had 4 Se at 2.29 to 2.47 Å.", "With self-interaction taken out, the study in r²SCAN traps a hole 0.59 eV from the valence-band top, at a charge of 0. Methods can differ by half an eV or more on such a carrier, even on one structure.", "The remaining notes are on the crystal's structure and ground state.", "The crystal lies 23 meV per atom above another structure of this formula, one built by analogy with a form of ZnAl₂Se₄, in space group I-4."]}, "run_times": {"this_property": ["Our DFT code, r²SCAN DFPT permittivity and Born charges with their ground state (7 atoms, 98 k-points, 392-point k-mesh for the density and further k-points of its own for the field's response): 73 s on 4 vCPUs (AMD EPYC).", "Our DFT code, RPA@r²SCAN dielectric matrix at one q-point with its ground state (7 atoms, 4 k-points, 700 empty bands, 150 eV screening cutoff): 11 s on 16 vCPUs (AMD EPYC).", "Our DFT code, DD-RSH-CAM single point (7 atoms, 64 k-points): 18 s on 16 vCPUs (AMD EPYC).", "Our DFT code, DD-RSH-CAM's screened stand-in single point with band energies (7 atoms, 64 k-points, bands at 2 k-points): 37 s on 16 vCPUs (AMD EPYC).", "Our DFT code, r²SCAN single point, 2 runs (7 atoms): 10 s (256 k-points) and 11 s (64 k-points) on 4 vCPUs.", "Our DFT code, r²SCAN single point with band energies, 3 runs (7 atoms): from 6 s (128 k-points, bands at 4 k-points) to 9 s (64 k-points, bands at 59 k-points) on 4 vCPUs, summing to 23 s.", "Our DFT code, HSE06 single point with band energies (7 atoms, 64 k-points, bands at 2 k-points): 21 s on 16 vCPUs (AMD EPYC).", "Our DFT code, r²SCAN DFPT Γ-point phonons, permittivity and Born charges with their ground state (7 atoms, 98 k-points, 392-point k-mesh for the density and further k-points of its own for the field's response): 3.4 min on 4 vCPUs (Intel Xeon Platinum 8259CL).", "pydefect, finite-size charge corrections, 15 runs: 2 to 3 s each on 4 vCPUs, summing to 35 s.", "Its runs, timed or not, include those on the perfect crystal, and the semilocal search for the defect's structures."]}}